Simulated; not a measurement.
{"formula": "Tl3AgU2S6", "space_group": "C2/m", "property": "electric field gradients and quadrupole couplings", "method": {"name": "r²SCAN+rVV10", "program": "dft", "known_error": "In our tests on 74 crystals, none a known magnet or with a U, 83 quadrupole couplings lay typically 10% from the measured ones, but small ones can be far off, and in four salts with nearly degenerate d orbitals Fe's Mössbauer splittings were mostly 1.6 to 3 times too large."}, "notes": ["The gradients are for atoms at rest. Vzz is the tensor's principal value of largest size. A coupling is the size of eQVzz/h, for the isotope's tabulated quadrupole moment Q (Stone, IAEA, INDC(NDS)-0833, 2021). A site's number counts its element's sites in the structure's order.", "Spin–orbit coupling is left out, which can move the gradients at and beside Tl and U. In our tests it moved some heavy elements' by next to nothing, and Bi's in Bi₂Se₃ by over half.", "We haven't compared a gradient at Tl1 and Tl2 with measurement, so the known error doesn't cover it.", "The gradients are those of the magnetic state, whose order, uneven filling of the orbitals or slight distortion can give a site a gradient or an asymmetry that the structure's symmetry forbids. Where it makes a site's atoms differ, the largest is given. An NQR line leaves out the hyperfine field of that order, which would split it.", "The remaining notes are on the crystal's structure and ground state.", "A partly filled 5f shell has several states in r²SCAN, and a calculation can end in one that is up to 0.1 eV per atom above the lowest, with another gap and another ranking of the magnetic orders.", "The ground state's moments on uranium are the spins alone, without the orbital moments that spin–orbit coupling brings. The real moments on uranium, and their order, may be quite different, or they may vanish.", "r²SCAN puts the filled 5f levels of uranium too high and the empty ones too low, which can close a gap.", "The ground state's two gaps alone don't show whether spin–orbit coupling has inverted the bands.", "r²SCAN+rVV10 can give a metal moments that are too large, or that the real one lacks, and can choose the wrong order."], "caution": "Some of these results are doubtful; see the notes after them.", "structure": {"cell": {"a": 6.861, "b": 11.953, "c": 7.794, "beta": 106.55}, "sites": [["Tl", "2a", 0, 0, 0], ["Tl", "4g", 0, 0.3422, 0], ["Ag", "2d", 0, 0.5, 0.5], ["U", "4h", 0, 0.167, 0.5], ["S", "4i", 0.218, 0, 0.6943], ["S", "8j", 0.2456, 0.3217, 0.708]], "relaxed_in": "r²SCAN+rVV10", "starting_structure": "a calculated one from the Alexandria database"}, "values": {"sites": {"Tl1": {"Vzz_1e21_V_per_m2": -10.6, "asymmetry": 0.13}, "Tl2": {"Vzz_1e21_V_per_m2": -7.67, "asymmetry": 0.55}, "Ag": {"Vzz_1e21_V_per_m2": -2.88, "asymmetry": 0.81}, "U": {"Vzz_1e21_V_per_m2": null}, "S1": {"Vzz_1e21_V_per_m2": 3.31, "asymmetry": 0.4, "Vzz_axis": "towards a neighbouring Ag", "isotope": "33S", "quadrupole_coupling_size_MHz": 5.56, "highest_NQR_line_MHz": 2.85}, "S2": {"Vzz_1e21_V_per_m2": 2.69, "asymmetry": 0.74, "Vzz_axis": "at 79° to its shortest bond (to U)", "isotope": "33S", "quadrupole_coupling_size_MHz": 4.52, "highest_NQR_line_MHz": 2.46}}}, "ground_state": {"method": "r²SCAN+rVV10", "program": "dft", "energy_above_hull_meV_per_atom": 22, "magnetic_order": "antiferromagnetic", "kind_of_order_is_decided_in_this_method": false}, "notes_on_the_results": {"notes": ["In 10²¹ V/m², Vzz comes out as −2.11 (asymmetry 0.36) at U. That isn't given as a value, since the f shell may be partly filled, and this calculation can't be relied on for which of its orbitals are filled.", "By Löwdin's projections, S1's p orbital along the axis of Vzz holds 1.53 electrons, and the two across it 1.51 each on average; S2's p orbital along the axis of Vzz holds 1.53 electrons, and the two across it 1.52 each on average. These counts move charge from anions to cations, so they compare only between sites with like neighbours, and to about 0.03 electron. In our tests an imbalance of under 0.2 electron followed the gradient poorly.", "At Tl1, Tl2 and Ag, a coarser mesh of k-points may change the gradient by up to a quarter, or by 0.04 × 10²¹ V/m² where it is small.", "Where the asymmetry is near 1, Vzz's sign and axis say little.", "The remaining notes are on the crystal's structure and ground state.", "The magnetic order is undecided, since the lowest states are too close to rank with confidence.", "The ground state's bands, in r²SCAN+rVV10, touch or overlap only slightly, and that functional can close a real gap."]}, "run_times": {"this_property": ["r²SCAN+rVV10 single point with electric field gradients, 2 runs (24 atoms, spin-polarised): 5.2 min (147 k-points) and 10 min (360 k-points) on 16 vCPUs (Intel Xeon).", "r²SCAN+rVV10 single point (24 atoms, 147 k-points, spin-polarised): 4.8 min on 16 vCPUs (Intel Xeon).", "Together these used 5.4 vCPU-hours."]}}